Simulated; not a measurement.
{"formula": "Li3AlF6", "space_group": "C2/c", "property": "relaxed structure and formation energy", "method": {"name": "r²SCAN", "program": "dft", "known_error": "On oxides and halides in our tests, it missed measured formation enthalpies by 0.07 eV per atom and volumes by 1% on average. Its competing phases and elements may have used any of our builds. Put on one zero, their energies agreed within 0.13 meV per atom in nine of ten, but about one magnetic run in fifty ended in another state."}, "notes": ["A learned potential took the relaxation's first steps, and DFT finished it. No distortion of lower symmetry was looked for, except any that an order of spins or orbitals brings, so the crystal may be unstable against one.", "The hull is built from a list of measured and predicted phases of these elements, in the same method. Most of those were relaxed by a learned potential and then loosely by DFT, which in a few left the potential's cell as it was.", "A label such as Li1 counts that element's sites, in the structure's order.", "The formation energy is relative to bcc Li, fcc Al and F₂ molecules.", "The gap of a halide in r²SCAN is typically 25 to 35% too narrow, by our tests."], "structure": {"cell": {"a": 14.094, "b": 8.365, "c": 9.79, "beta": 94.86}, "sites": [["Li", "4e", 0, 0.1885, 0.25], ["Li", "8f", 0.0225, 0.3493, 0.5394], ["Li", "8f", 0.1407, 0.147, 0.7684], ["Li", "8f", 0.168, 0.2911, 0.0529], ["Li", "8f", 0.2022, 0.1409, 0.4322], ["Al", "4a", 0, 0, 0], ["Al", "8f", 0.1627, 0.4975, 0.2966], ["F", "8f", 0.07, 0.0035, 0.1608], ["F", "8f", 0.0717, 0.1592, 0.437], ["F", "8f", 0.0759, 0.1561, 0.9385], ["F", "8f", 0.0809, 0.4928, 0.9295], ["F", "8f", 0.0955, 0.3436, 0.2024], ["F", "8f", 0.1016, 0.3474, 0.6974], ["F", "8f", 0.2303, 0.3444, 0.8868], ["F", "8f", 0.2352, 0.3494, 0.3922], ["F", "8f", 0.2495, 0.4812, 0.1674]], "relaxed_in": "r²SCAN", "before_relaxation": {"source": "a calculated one from the Materials Project", "space_group": "C2/c", "cell": {"a": 14.017, "b": 8.341, "c": 9.738, "beta": 95.05}, "sites": [["Li", "4e", 0, 0.1867, 0.25], ["Li", "8f", 0.0219, 0.3487, 0.537], ["Li", "8f", 0.1418, 0.1484, 0.7684], ["Li", "8f", 0.1677, 0.2915, 0.0519], ["Li", "8f", 0.2024, 0.1409, 0.4324], ["Al", "4a", 0, 0, 0], ["Al", "8f", 0.1622, 0.4973, 0.2955], ["F", "8f", 0.0708, 0.0038, 0.1617], ["F", "8f", 0.0717, 0.1598, 0.4368], ["F", "8f", 0.0762, 0.1563, 0.938], ["F", "8f", 0.0811, 0.4924, 0.93], ["F", "8f", 0.0943, 0.343, 0.2013], ["F", "8f", 0.1007, 0.3472, 0.6962], ["F", "8f", 0.2307, 0.3439, 0.8858], ["F", "8f", 0.2358, 0.3489, 0.3912], ["F", "8f", 0.2488, 0.4804, 0.1655]]}}, "values": {"formation_energy_eV_per_atom": -3.476, "energy_above_hull_meV_per_atom": 0, "cohesive_energy_eV_per_atom": 4.84, "band_gap_eV": 9.02, "gap_is_direct": true, "least_direct_gap_eV": 9.02, "density_g_per_cm3": 2.8, "volume_Å3_per_atom": 9.58, "magnetic_order": "none", "dimensions_of_bonding": 3, "is_polar": false, "nearest_neighbours_Å": {"Al–F": 1.79, "Li–F": 1.82}, "neighbours": {"Li1": "6 F (2 at 1.95, 2 at 2.03 and 2 at 2.07 Å) [LiF₆ octahedron, angles 75 to 100°]", "Li2": "5 F at 1.83 to 2.15 Å [LiF₅ square pyramid]", "Li3": "6 F (4 at 1.87 to 1.97 and 2 at 2.33 to 2.45 Å) [LiF₆ octahedron, uneven bonds, angles 68 to 105°]", "Li4": "6 F at 1.88 to 2.36 Å [LiF₆ octahedron, uneven bonds, angles 70 to 110°]", "Li5": "4 F at 1.82 to 1.87 Å [LiF₄ tetrahedron, angles 93 to 119°]", "Al1 and Al2": "6 F at 1.79 to 1.84 Å [AlF₆ octahedron, angles 86 to 94°]", "F1, F5 and F6": "1 Al at 1.79 to 1.80 Å and 2 Li at 1.83 to 2.07 Å", "F2 and F3": "1 Al at 1.81 to 1.82 Å and 3 Li at 1.85 to 2.15 Å", "F4, F7 and F8": "1 Al at 1.81 to 1.82 Å and 3 Li (2 at 1.86 to 1.96 and 1 at 2.33 to 2.45 Å)", "F9": "3 Li (1 at 1.82, 1 at 1.94 and 1 at 2.21 Å) and 1 Al at 1.84 Å"}, "shortest_distances_of_other_pairs_Å": {"Li–Li": 2.57, "Li–Al": 2.91}, "lowest_mixture_of_other_formulas": [{"formula": "Li2AlF5", "space_group": "Cmcm", "share_of_atoms": 0.8, "formation_energy_eV_per_atom": -3.523, "structure_is_from": "Alexandria"}, {"formula": "LiF", "space_group": "Fm-3m", "share_of_atoms": 0.2, "formation_energy_eV_per_atom": -3.171, "structure_is_from": "the Materials Project"}], "energy_above_that_mixture_meV_per_atom": -23}, "measured": ["Measured: formation enthalpy -3384 kJ/mol (298 K, NIST-JANAF thermochemical tables)."], "notes_on_the_results": {"notes": ["Through its 4 to 6 F, each Li shares edges with 0 to 4 Li and 0 to 2 Al, and corners with 3 to 8 Li (Li–F–Li 101 to 121°) and 2 to 4 Al. Through its 6 F, each Al shares edges with 4 Li, and corners with 8 Li.", "Another structure of this formula, one from the Materials Project in space group Pna2_1, lies 2 meV per atom above the crystal, which counts as a tie, and its volume is about 2% smaller.", "The relaxed crystal is itself among the listed phases, one from the Materials Project, and the Materials Project or the COD lists a sample in its space group.", "No moments survive from a start with parallel spins.", "The band gap is direct, at Γ. The valence bands are as high at the zone-boundary point k = (1, 0, 0), to within 0.01 eV. Here k is in the reciprocal axes of the conventional cell."]}, "run_times": {"relaxation_and_ground_state": ["The learned potential PET-MAD, first guess at the structure, which DFT may not use (60 atoms): 13 s on 4 vCPUs (Intel Xeon).", "r²SCAN single point, 2 runs (60 atoms): 14 s (72 k-points) and 16 s (18 k-points, spin-polarised) on 16 vCPUs (AMD EPYC).", "r²SCAN relaxation (60 atoms, 18 k-points, 5 steps): 15 s on 16 vCPUs (AMD EPYC).", "r²SCAN single point with band energies, 2 runs (60 atoms, 18 k-points): 13 s (bands at 21 k-points) and 23 s (bands at 58 k-points) on 16 vCPUs (AMD EPYC).", "Together these used 22 vCPU-minutes."]}}